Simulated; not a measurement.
{"formula": "NiSiSe3", "space_group": "C2/m", "property": "spin–orbit splittings at the band edges", "method": {"name": "r²SCAN with spin–orbit coupling", "program": "dft", "known_error": "In our tests on 11 semiconductors with no atom heavier than tellurium, r²SCAN's split-off energies were typically 5% under the measured ones (in Carrier and Wei, arXiv:cond-mat/0403409), while its gaps are usually too narrow, and its spin splittings have had only one test against measurement (Sakano et al., arXiv:1205.3005)."}, "notes": ["The bands, and so the gap, were made self-consistent with spin–orbit coupling, with no atom moved.", "The crystal has an inversion, which with time reversal keeps every level twofold, so no band's spins are split.", "Coordinates of k are in the reciprocal axes of the conventional cell."], "caution": "The crystal's structure or ground state is in some doubt; see the notes after the results.", "structure": {"cell": {"a": 14.608, "b": 3.471, "c": 9.263, "beta": 104.57}, "sites": [["Ni", "4i", 0.1121, 0, 0.4678], ["Si", "4i", 0.414, 0, 0.2052], ["Se", "4i", 0.1286, 0, 0.9575], ["Se", "4i", 0.3215, 0, 0.3716], ["Se", "4i", 0.425, 0, 0.703]], "relaxed_in": "r²SCAN+rVV10", "starting_structure": "a calculated one from the Alexandria database"}, "values": {"r²SCAN_gap_without_the_coupling_eV": 0.86, "r²SCAN_gap_with_the_coupling_eV": 0.85, "valence_top_at": "near k = (0.33, 0, −0.54)", "conduction_bottom_at": "near k = (0, 0.22, 0.5)", "valence_spin_splitting_meV": 0, "valence_spin_splitting_coefficient_α_eV_Å": 0, "conduction_spin_splitting_meV": 0, "conduction_spin_splitting_coefficient_α_eV_Å": 0}, "ground_state": {"method": "r²SCAN+rVV10", "program": "dft", "energy_above_hull_meV_per_atom": 56, "magnetic_order": "none"}, "notes_on_the_results": {"notes": ["Without the coupling, neither edge is a threefold level that lies clear of the other bands, so no split-off energy is given.", "The remaining notes are on the crystal's structure and ground state.", "The crystal's relaxation moved far from the starting structure.", "At its size, the gap in r²SCAN+rVV10 is typically 20 to 40% too narrow, by our tests, and can be under half the real one."]}, "run_times": {"this_property": ["r²SCAN single point, 2 runs (10 atoms): 10 s (60 k-points) and 22 s (180 k-points) on 4 vCPUs (AMD EPYC).", "r²SCAN single point with band energies (10 atoms, 120 k-points, bands at 170 k-points): 12 s on 16 vCPUs (AMD EPYC).", "r²SCAN single point with band energies, 2 runs (10 atoms, 120 k-points): 16 s (bands at 15 k-points) and 19 s (bands at 41 k-points) on 4 vCPUs (AMD EPYC).", "r²SCAN+SOC single point with band energies (10 atoms, 81 k-points, with a search for the band edges over many further k-points): 15 s on 16 vCPUs (AMD EPYC).", "Together these used 12 vCPU-minutes."]}}